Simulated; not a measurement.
{"formula": "NiIr4CuGa2", "space_group": "P4/mmm", "property": "magnetic ground state among collinear orders", "method": {"name": "r²SCAN", "program": "dft", "known_error": "On metals of V to Ni other than oxides and halides in our tests, it told rightly whether a magnet has a net moment or is an antiferromagnet in 82 of 96, made strong magnets' net moments 14% too large on average, and gave moments to 13 of 22 that have no magnetic order. Its competing phases and elements may have used any of our builds. Put on one zero, their energies agreed within 0.13 meV per atom in nine of ten, but about one magnetic run in fifty ended in another state."}, "notes": ["The moments are spins alone, and a site's is that within a sphere whose radius is about 0.4 of its atom's shortest bond.", "The values with spin–orbit coupling rest on a further run, with no atom moved and the spins started along c. All the others leave it out.", "Moments that are too large can reverse the polarisation's sign, as they do in iron.", "In our tests r²SCAN made most magnetic metals' net moments too large, a few by over half. A weak moment can be several times too large, and even a large one may not be real."], "caution": "Some of these results are doubtful; see the notes after them.", "values": {"magnetic_order": "ferromagnetic", "kind_of_order_is_decided_in_this_method": true, "net_moment_μB_per_formula_unit": 2.14, "magnetisation_T": 0.24, "site_moments_μB": {"Ni": 1.15, "Ir": 0.25}, "spin_polarisation_at_fermi_level_percent": -16, "with_spin_orbit": {"sizes_of_spin_moments_μB": {"Ni": 1.1, "Ir": 0.23}, "net_spin_moment_μB_per_formula_unit": 1.98}, "without_it_on_the_same_k_points": {"sizes_of_spin_moments_μB": {"Ni": 1.14, "Ir": 0.23}, "net_spin_moment_μB_per_formula_unit": 2.01}, "list_of_orders": [{"order": "parallel spins", "energy_meV_per_magnetic_atom": 0}, {"order": "spins opposed in none of the Ni–Ni pairs at 4.22 Å and 1/6 at 5.96 Å", "energy_meV_per_magnetic_atom": 12.9}, {"order": "spins opposed in all of the Ni–Ni pairs at 4.22 Å and none at 5.96 Å", "energy_meV_per_magnetic_atom": 34}, {"order": "spins opposed in none of the Ni–Ni pairs at 4.22 Å and 1/3 at 5.96 Å", "energy_meV_per_magnetic_atom": 35}]}, "structure": {"cell": {"a": 4.216, "c": 5.97}, "sites": [["Ni", "1a", 0, 0, 0], ["Ir", "4i", 0, 0.5, 0.2472], ["Cu", "1d", 0.5, 0.5, 0.5], ["Ga", "1b", 0, 0, 0.5], ["Ga", "1c", 0.5, 0.5, 0]], "relaxed_in": "r²SCAN", "starting_structure": "a calculated one from the Open Quantum Materials Database"}, "ground_state": {"method": "r²SCAN", "program": "dft", "energy_above_hull_meV_per_atom": 46}, "notes_on_the_results": {"notes": ["By their coarse meshes of k-points, the list's energies can be several meV off.", "The polarisation is averaged over about 0.1 eV, and is negative since it favours the minority spin.", "This is the lowest state found from eight collinear starts. The list's distances and energies, per Ni, are from rougher runs with fewer k-points, on the structure relaxed from parallel spins. With the full k-points, and relaxed only where that promised a gain, the best other state of short period (spins opposed in all of the pairs at 4.22 Å and none at 5.96 Å) lies 35 meV per Ni higher. An order that turns over less often, as with two layers up and two down, or unevenly, as with one spin in four, lies closer to parallel spins, at +13.6 meV per Ni with the full k-points, but isn't counted as the best other state. The list leaves out further states, from +67 up."]}}